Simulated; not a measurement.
{"formula": "LiBO2", "space_group": "I-42d", "property": "point defect", "of": {"defect": "Zn on Li's site"}, "method": {"name": "HSE06 supercell at one k-point, with the atoms held where r²SCAN left them after a search in PBEsol, and corrected for its size", "program": "VASP 6.6.1, with our DFT code for the band gap and the permittivities, and pydefect 0.10.1 for the correction"}, "notes": ["Charges from +1 to −1 were calculated, in a supercell of 128 atoms whose images lie 10.6 Å apart. There, at one mean-value k-point, away from Γ, VASP relaxed ten defect structures with PBEsol, and then, with r²SCAN, the best at each charge that the defect held. A relaxation stops, often at its first step in the second functional, once it is predicted to gain under 4 meV more in the first or 8 meV in the second, and that gain is counted. One that runs out of steps may have up to 50 meV left. The size correction (after Kumagai and Oba) uses a static permittivity of 6.5 to 9.9 by axis.", "Only the nearest neighbours are listed, so longer bonds may be left out.", "The remaining notes are on the crystal's structure and ground state.", "The measured crystal that matches it was made under high pressure, and may be only metastable at normal pressure.", "The gap in r²SCAN is typically 20 to 30% too narrow, by our tests."], "caution": "Some of these results are doubtful; see the notes after them.", "structure": {"cell": {"a": 4.177, "c": 6.535}, "sites": [["Li", "4a", 0, 0, 0], ["B", "4b", 0, 0, 0.5], ["O", "8d", 0.3412, 0.25, 0.125]], "relaxed_in": "r²SCAN", "starting_structure": "a measured one from the Crystallography Open Database"}, "values": {"host_band_gap_eV": 9.21, "stable_charges": [1, -1], "further_charges_may_be_stable": true, "transition_levels": [{"charges": "+1/-1", "above_valence_band_eV": 7.01, "below_conduction_band_eV": 2.2}]}, "ground_state": {"method": "r²SCAN", "program": "our DFT code", "energy_above_hull_meV_per_atom": 0, "magnetic_order": "none"}, "notes_on_the_results": {"notes": ["VASP then ran HSE06 on three of the defect's structures and on the perfect cell, with the atoms held. Those are the states that were stable in r²SCAN or might become so, and the hybrid hasn't tested any other charge. The valence-band top is the perfect cell's highest level, moved by r²SCAN's step from its k-point to the true top, and the gap of 9.2 eV is HSE06's by our DFT code.", "As the Fermi level rises through the gap, the defect's charge goes from +1 to −1. (+1/−1) lies 7.01 eV above the valence-band top and 2.20 eV below the conduction-band bottom. It takes more than one electron at once, but there the charge 0 lies 0.08 eV higher, so near that a negative U isn't shown.", "Counting from the valence-band top, the study from r²SCAN's energies, in the same gap, has (+1/−1) at 7.01 eV.", "At a charge of +1, it has 4 O at 1.96 Å, where Li had 4 O at 1.95 Å. At a charge of −1, it has 8 O at 2.32 to 2.81 Å, 4 Li at 2.57 Å and 4 B at 2.72 Å, where Li had 8 O at 1.95 to 2.75 Å, 4 Li at 2.65 Å and 4 B at 2.65 Å.", "HSE06 often makes so wide a gap too narrow, by a few tenths of an eV or, in the widest, by over 2 eV, so levels may lie further from one edge or both than is given, and one just inside the true gap may be missed."], "on_the_method": {"known_error": "Twenty donors' levels were 0.13 eV from measured ones on average, but the eight deeper than 0.1 eV were 0.3 off and the worst 1.2."}}, "run_times": {"this_property": ["Our DFT code, r²SCAN single point (8 atoms, 144 k-points): 5 s on 4 vCPUs (AMD EPYC).", "Our DFT code, HSE06 single point with band energies (8 atoms, 5×5×5 k-mesh, bands at 3 k-points): 12 s on 16 vCPUs (AMD EPYC).", "Our DFT code, r²SCAN single point with band energies (8 atoms, 7×7×7 k-mesh, bands at 4 k-points): 5 s on 4 vCPUs (AMD EPYC).", "Our DFT code, r²SCAN DFPT Γ-point phonons, permittivity and Born charges with their ground state (8 atoms, 144 k-points, further k-points of its own for the field's response): 16 s on 4 vCPUs (AMD EPYC).", "pydefect, finite-size charge corrections, 11 runs: 2 to 3 s each on 4 vCPUs (AMD EPYC), summing to 29 s.", "Its runs, timed or not, include those on the perfect crystal, and the semilocal search for the defect's structures."]}}